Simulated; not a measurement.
{"formula": "FrK2Ag3As2", "space_group": "R-3m", "property": "relaxed structure and formation energy", "method": {"name": "r²SCAN+rVV10", "program": "dft", "known_error": "On compounds with a large volume per atom in our tests, it missed measured formation enthalpies by 0.06 eV per atom and volumes by 1.7% on average."}, "notes": ["A learned potential took the relaxation's first steps, and DFT finished it. No distortion of lower symmetry was looked for, except any that an order of spins or orbitals brings, so the crystal may be unstable against one.", "The values with spin–orbit coupling rest on a further run, with no atom moved. All the others leave it out.", "The hull is built from a list of measured and predicted phases of these elements, in the same method. Most of those were relaxed by a learned potential and then loosely by DFT, which in a few left the potential's cell as it was.", "Our list of phases has no other structure of this formula, so none was compared.", "Nearly all the compounds of Fr from which the hull is built are copies of like elements' compounds, so a missing competing phase is likelier than usual.", "Francium has no stable isotope, so this crystal is radioactive.", "The gap in r²SCAN+rVV10 is typically 20 to 30% too narrow, by our tests."], "structure": {"cell": {"a": 6.038, "c": 21.746}, "sites": [["Fr", "3a", 0, 0, 0], ["K", "6c", 0, 0, 0.4097], ["Ag", "9d", 0.5, 0, 0.5], ["As", "6c", 0, 0, 0.2521]], "relaxed_in": "r²SCAN+rVV10", "before_relaxation": {"source": "a guess, made by putting other elements into another crystal's structure, with its cell estimated from like compounds, by learned potentials and a fit to DFT's volumes", "space_group": "R-3m", "cell": {"a": 6.14, "c": 21.738}, "sites": [["Fr", "3a", 0, 0, 0], ["K", "6c", 0, 0, 0.4088], ["Ag", "9d", 0.5, 0, 0.5], ["As", "6c", 0, 0, 0.2519]]}}, "values": {"formation_energy_eV_per_atom": -0.434, "energy_above_hull_meV_per_atom": 0, "band_gap_eV": 1.19, "gap_is_direct": true, "least_direct_gap_eV": 1.19, "density_g_per_cm3": 5.62, "volume_Å3_per_atom": 28.61, "magnetic_order": "none", "formation_energy_with_spin_orbit_eV_per_atom": -0.435, "band_gap_with_spin_orbit_eV": 1.1, "least_direct_gap_with_spin_orbit_eV": 1.1, "dimensions_of_bonding": 3, "is_polar": false, "nearest_neighbours_Å": {"Ag–As": 2.55, "K–As": 3.43, "Fr–K": 3.86}, "neighbours": {"Fr": "6 K at 3.86 Å, 6 As at 3.91 Å and 6 Ag at 4.02 Å [FrAs₆ octahedron, angles 79 to 101°]", "K": "4 As (1 at 3.43 and 3 at 3.49 Å), 6 Ag at 3.60 Å and 3 Fr at 3.86 Å", "Ag": "2 As at 2.55 Å (180° apart), 4 Ag at 3.02 Å, 4 K at 3.60 Å and 2 Fr at 4.02 Å", "As": "3 Ag at 2.55 Å, 4 K (1 at 3.43 and 3 at 3.49 Å) and 3 Fr at 3.91 Å"}, "shortest_distances_of_other_pairs_Å": {"K–K": 3.93}, "lowest_mixture_of_other_formulas": [{"formula": "K3Ag3As2", "space_group": "R-3m", "share_of_atoms": 0.667, "formation_energy_eV_per_atom": -0.422, "structure_is_from": "the Materials Project"}, {"formula": "Fr3Ag3As2", "space_group": "R-3m", "share_of_atoms": 0.333, "formation_energy_eV_per_atom": -0.392, "structure_is_by_analogy": true}], "energy_above_that_mixture_meV_per_atom": -21}, "notes_on_the_results": {"notes": ["The formation energy is relative to bcc Fr (a calculated form, as the solid has never been made), bcc K, fcc Ag and grey As.", "The relaxed crystal is itself among the listed phases, one built by analogy with a form of CsK₂Ag₃As₂.", "No moments survive from a start with parallel spins.", "The band gap is direct, at the zone-boundary point k = (0, 0, 1.5). Here k is in the reciprocal axes of the conventional cell."]}, "run_times": {"relaxation_and_ground_state": ["The learned potential PET-MAD, first guess at the structure, which DFT may not use (8 atoms): 8 s on 4 vCPUs (AMD EPYC).", "r²SCAN+rVV10 single point, 3 runs (8 atoms): from 15 s (36 k-points) to 42 s (50 k-points, spin-polarised) on 4 vCPUs (AMD EPYC), summing to 77 s.", "r²SCAN+rVV10 relaxation (8 atoms, 50 k-points, 6 steps): 92 s on 4 vCPUs (Intel Xeon).", "r²SCAN+rVV10 single point with band energies, 2 runs (8 atoms, 50 k-points): 20 s (bands at 48 k-points) and 29 s (bands at 12 k-points) on 4 vCPUs.", "r²SCAN+rVV10+SOC single point with band energies (8 atoms, 36 k-points, bands at 7 k-points): 28 s on 16 vCPUs (AMD EPYC).", "Together these used 23 vCPU-minutes."]}}